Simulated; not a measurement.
{"formula": "Y5TiN6", "space_group": "C2/m", "property": "electric field gradients and quadrupole couplings", "method": {"name": "r²SCAN", "program": "dft", "known_error": "In our tests on 74 crystals, 83 quadrupole couplings of various elements lay typically 10% from the measured ones, and within 25% four times in five, though small ones can be far off."}, "notes": ["The gradients are for atoms at rest. Vzz is the tensor's principal value of largest size. A coupling is the size of eQVzz/h, for the isotope's tabulated quadrupole moment Q (Stone, IAEA, INDC(NDS)-0833, 2021). A site's number counts its element's sites in the structure's order."], "caution": "Some of these results are doubtful; see the notes after them.", "structure": {"cell": {"a": 5.856, "b": 10.136, "c": 5.849, "beta": 109.52}, "sites": [["Y", "2a", 0, 0, 0], ["Y", "4g", 0, 0.3352, 0], ["Y", "4h", 0, 0.1668, 0.5], ["Ti", "2d", 0, 0.5, 0.5], ["N", "4i", 0.2657, 0, 0.7388], ["N", "8j", 0.2358, 0.3434, 0.7376]], "relaxed_in": "r²SCAN", "starting_structure": "a guess, made by putting other elements into a known structure and scaling its cell"}, "values": {"sites": {"Y1": {"Vzz_1e21_V_per_m2": 8.57, "asymmetry": 0.5}, "Y2": {"Vzz_1e21_V_per_m2": -4.87, "asymmetry": 0.09}, "Y3": {"Vzz_1e21_V_per_m2": 1.97, "asymmetry": 0.03}, "Ti": {"Vzz_1e21_V_per_m2": 0.43, "asymmetry": 0.6, "isotope": "49Ti", "quadrupole_coupling_size_MHz": 2.59, "highest_NQR_line_MHz": 0.535}, "N1": {"Vzz_1e21_V_per_m2": 1.83, "asymmetry": 0.35, "Vzz_axis": "along its bonds to Ti and Y", "isotope": "14N", "quadrupole_coupling_size_MHz": 0.903, "highest_NQR_line_MHz": 0.756}, "N2": {"Vzz_1e21_V_per_m2": 1.83, "asymmetry": 0.21, "Vzz_axis": "towards a neighbouring Ti", "isotope": "14N", "quadrupole_coupling_size_MHz": 0.902, "highest_NQR_line_MHz": 0.723}}}, "ground_state": {"method": "r²SCAN", "program": "dft", "energy_above_hull_meV_per_atom": 83, "magnetic_order": "none"}, "notes_on_the_results": {"notes": ["By Löwdin's projections, N1's p orbital along the axis of Vzz holds 1.39 electrons, and the two across it 1.44 each on average; N2's p orbital along the axis of Vzz holds 1.39 electrons, and the two across it 1.44 each on average. These counts move charge from anions to cations, so they compare only between sites with like neighbours, and to about 0.03 electron. In our tests an imbalance of under 0.2 electron followed the gradient poorly.", "At Y1, Y2, Y3 and Ti, a coarser mesh of k-points may change the gradient by up to a quarter, or by 0.04 × 10²¹ V/m² where it is small.", "The remaining notes are on the crystal's structure and ground state.", "The ground state's Fermi level lies about 1.1 eV above a gap of about 0.3 eV, with 1 electron between them for every 12 atoms."]}, "run_times": {"this_property": ["r²SCAN single point with electric field gradients, 2 runs (12 atoms): 7 s (576 k-points) and 18 s (11×11×11 k-mesh) on 16 vCPUs (AMD EPYC).", "r²SCAN single point (12 atoms, 576 k-points): 15 s on 16 vCPUs (AMD EPYC).", "Together these used 11 vCPU-minutes."]}}